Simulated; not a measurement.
{"formula": "Ga4TiO8", "space_group": "C2/m", "property": "point defect", "of": {"defect": "Ti vacancy"}, "method": {"name": "r²SCAN supercell at one k-point, searched from several starting structures in PBEsol, corrected for its size, and set against HSE06's band edges", "program": "VASP 6.6.1, with our DFT code for the band edges and the permittivity, and pydefect 0.10.1 for the correction"}, "notes": ["Charges from +4 to −4 were calculated, in a supercell of 65 atoms whose images lie 9.5 Å apart. There, at one mean-value k-point, away from Γ, VASP relaxed 73 defect structures with PBEsol, and then, with r²SCAN, the best at each charge that the defect held. A relaxation stops, often at its first step in the second functional, once it is predicted to gain under 4 meV more in the first or 8 meV in the second, and that gain is counted. One that runs out of steps may have up to 50 meV left. The size correction (after Kumagai and Oba) uses a static permittivity of 10 to 79 by axis.", "Each charge's spin was chosen at a k-point that splits degenerate levels, and in PBEsol unless another came close there, so a higher one may be the true one. Only the nearest neighbours are listed, so longer bonds may be left out.", "The remaining notes are on the crystal's structure and ground state.", "The gap in r²SCAN is typically 20 to 30% too narrow, by our tests."], "caution": "Some of these results are doubtful; see the notes after them.", "structure": {"cell": {"a": 12.234, "b": 3.023, "c": 9.495, "beta": 124.29}, "sites": [["Ga", "4i", 0.2402, 0, 0.6362], ["Ga", "4i", 0.4642, 0, 0.2877], ["Ti", "2a", 0, 0, 0], ["O", "4i", 0.1076, 0, 0.6891], ["O", "4i", 0.1657, 0, 0.2202], ["O", "4i", 0.3547, 0, 0.5406], ["O", "4i", 0.4428, 0, 0.0794]], "relaxed_in": "r²SCAN", "starting_structure": "a calculated one from the Materials Project"}, "values": {"stable_charges": null, "transition_levels": null, "formation_energy_with_fermi_level_at_valence_band_top_eV": null, "formation_energy_with_fermi_level_in_mid_gap_eV": null}, "ground_state": {"method": "r²SCAN", "program": "our DFT code", "energy_above_hull_meV_per_atom": 5, "magnetic_order": "none"}, "notes_on_the_results": {"notes": ["The band edges are HSE06's, by our DFT code, 4.3 eV apart. Aligned by the mean electrostatic potential, HSE06's valence-band top lies 0.79 eV below r²SCAN's, and its conduction-band bottom 0.51 eV above r²SCAN's, whose gap is 2.97 eV with the supercell's settings. Unless it is said below, a deep level stays put while those edges move, so its depth changes by that edge's shift.", "The defect's levels aren't settled, since at a charge of −3 a run didn't finish or didn't settle, and at a charge of 0 the whole cell rearranged. Started from the same rearrangement, the perfect supercell gains nothing that matters in PBEsol, so the rearrangement is the defect's own, and reaches too far for this cell.", "The study goes on without counting those runs of the defect, so none of the numbers below is settled. As the Fermi level rises through the gap, the defect's charge goes from +3 to +2, then +1, then 0, then −2, then −3, then −4. (+3/+2) lies 0.70 eV above the valence-band top and 3.56 eV below the conduction-band bottom. (+2/+1) lies 1.01 eV above the valence-band top and 3.25 eV below the conduction-band bottom. (+1/0) lies 1.75 eV above the valence-band top and 2.51 eV below the conduction-band bottom. (0/−2) lies 1.80 eV above the valence-band top and 2.46 eV below the conduction-band bottom. It takes more than one electron at once (negative U), and there the charge −1 lies 0.11 eV higher. (−2/−3) isn't settled: it comes out 1.82 eV above the valence-band top and 2.44 eV below the conduction-band bottom, but would move towards the trapped hole's level by as much as that one is too deep. The crossing (−2/−4) doesn't depend on that, and lies 2.24 eV above the valence-band top. (−3/−4) lies 2.67 eV above the valence-band top and 1.59 eV below the conduction-band bottom: its hole traps itself on a single O (one with 2 Ga neighbours). That comes from the closed shell's own orbital, counted from the band edge, which avoids the self-interaction that spreads such a carrier. This level moves with that edge, so HSE06's shift is no part of its depth.", "At a charge of −4, its 6 nearest O (at first 1.92 to 1.98 Å away) move by up to 0.3 Å outwards. At a charge of −2, with two unpaired electrons and 79% of the atoms' spin on two O, its 6 nearest O (at first 1.92 to 1.98 Å away) move by up to 0.3 Å outwards. At a charge of 0, one O atom nearby moves 2.5 Å, into the empty site, and then has 2 O at 1.45 to 1.49 Å. At a charge of +1, with one unpaired electron and 68% of the atoms' spin on two O, one O atom nearby moves 2.5 Å, into the empty site, and then has 2 O at 1.33 to 1.43 Å. At a charge of +2, one O atom nearby moves 2.0 Å, into the empty site, and then has 2 O at 1.35 to 1.48 Å, while one other O atom moves 1.6 Å, and 4 atoms have between them formed 3 O–O bonds of 1.35 to 1.49 Å. At a charge of −3 the defect has the trapped hole. 81% of its orbital is on one O. The O's 2 bonds to Ga, of 1.82 Å, lengthen by 0.11 Å.", "Formation energy, not settled: 6.26 eV with the Fermi level in mid-gap (3.77 eV at the valence-band top and −1.73 eV at the conduction-band bottom), under the conditions of growth that favour the defect most, with a chemical potential, counted from the element at 0 K, of −7.78 eV for Ti, in equilibrium with O₂ gas at 1000 K and 1 bar and solid TiO₂ from the Materials Project. Under the conditions that favour it least, it costs 4.52 eV more. Where the energy is below zero, the defect would form until it had moved the Fermi level. These energies put the crystal 5 meV per atom above its competing phases of other formulas, which is within the functional's error, so it is taken as level with them, which narrows the chemical potentials' range or fixes them.", "At a charge of 0 the defect can capture an electron from the conduction-band bottom, which frees 2.36 eV. Its luminescence isn't settled, since with the atoms held the charge of −1 didn't stay on the defect, so these numbers are only for information. The atoms then rearrange, by 10.0 amu^½ Å in mass-weighted distance, and give 2.79 eV to phonons, which is more than that, so it gives off no light. Of that relaxation, 0.21 eV is the correction for the cell's size, mostly for the ions' polarisation beyond it. The motion and its forces are only those within the cell. An atom moves by 1.5 Å or more, so that distance is too long if a like site lies nearer. By the forces that set off that motion, the phonons' mean energy is 12 meV, and so the Huang–Rhys factor is 228. The two states' parabolas cross 0.02 eV up, which is the classical barrier to capture without light. Any error in HSE06's gap passes into these energies. This capture is at the level (0/−1), 1.91 eV above the valence-band top and 2.36 eV below the conduction-band bottom. That isn't among the levels above, since the state at a charge of −1 misses being stable by 0.11 eV where it comes nearest. In that state, with one unpaired electron and 79% of the atoms' spin on one O, its 6 nearest O (at first 1.92 to 1.98 Å away) move by up to 0.4 Å outwards and 0.3 Å inwards, and two O have formed a bond of 1.48 Å.", "At a charge of 0 at least one starting structure didn't settle, or rearranged the whole cell, and is left out. At a charge of −2 or above, the vacancy's holes can bond the anions around it in many ways. So further starting structures brought those anions together, or moved one towards the empty site. The most promising new structures, if any, were also relaxed in r²SCAN, and count where it finds them clearly lower. A still lower one isn't ruled out.", "These further numbers aren't settled. Another state at a charge of 0 isn't counted, since the whole cell rearranged. If it is counted, then by r²SCAN's own states, at +4, +3, +2, +1, 0, −1, −2 and −4, without the trapped one, the uncounted state at a charge of 0 misses being stable by 0.21 eV."], "on_the_method": {"known_error": "This sort of defect wasn't checked systematically, but donors' levels deeper than 0.1 eV were 0.4 eV from measured ones on average, and anion vacancies' 0.6 eV; formation energies were 0.5 eV off for Schottky and Frenkel pairs, nearly all in halides, and a like calculation of neutral oxygen vacancies was 0.8 eV off."}}, "run_times": {"this_property": ["Our DFT code, r²SCAN single point (13 atoms, 81 k-points): 9 s on 4 vCPUs (AMD EPYC).", "Our DFT code, HSE06 single point with band energies (13 atoms, 81 k-points, bands at 1 k-point): 51 s on 16 vCPUs (AMD EPYC).", "Our DFT code, r²SCAN single point with band energies (13 atoms, 135 k-points, bands at 4 k-points): 10 s on 4 vCPUs (AMD EPYC).", "Our DFT code, r²SCAN DFPT Γ-point phonons, permittivity and Born charges with their ground state (13 atoms, 81 k-points, further k-points of its own for the field's response): 31 s on 16 vCPUs (AMD EPYC).", "Our DFT code, r²SCAN DFPT Γ-point phonons with their ground state (13 atoms, 240 k-points): 30 s on 16 vCPUs (AMD EPYC).", "pydefect, finite-size charge corrections, 76 runs: 2 to 6 s each on 4 vCPUs, summing to 3.5 min.", "Its runs, timed or not, include those on the perfect crystal, and any on an element, but not those behind its hull of competing phases."]}}